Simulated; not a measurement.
{"formula": "LaRh2In4", "space_group": "Pnma", "property": "Bader charges", "method": {"name": "r²SCAN, with Bader's analysis of the density", "program": "our DFT code", "known_error": "In our tests on over 100 crystals, our DFT code's and VASP's mean charges of an element differed by 0.01 e in the median, and by about 0.3 e at most, in perchlorates, where our DFT code's match a calculation with all the electrons."}, "notes": ["Sites are numbered by element in the order of the structure's list, and are given only where an element's atoms differ by 0.05 e or more.", "A Bader charge is not an oxidation state: in a salt it's usually smaller, and in an alloy it also counts how the atoms share the space.", "Our own script averages the atoms' charges, and gives any maximum of the density on a bond between two like atoms of a non-metal or metalloid to those atoms.", "Electrons between the atoms, as in an electride, count as an atom's unless the density has a maximum there."], "structure": {"cell": {"a": 18.462, "b": 4.572, "c": 7.179}, "sites": [["La", "4c", 0.1395, 0.25, 0.0322], ["Rh", "4c", 0.2172, 0.25, 0.5406], ["Rh", "4c", 0.4606, 0.25, 0.7462], ["In", "4c", 0.0704, 0.25, 0.5], ["In", "4c", 0.3063, 0.25, 0.2404], ["In", "4c", 0.3144, 0.25, 0.8347], ["In", "4c", 0.4661, 0.25, 0.3481]], "relaxed_in": "r²SCAN", "starting_structure": "a calculated one from the Alexandria database"}, "values": {"mean_charges_e": {"La": 1.43, "Rh": -1.09, "In": 0.19}, "charges_of_unlike_sites_e": {"In1": 0.39, "In2": 0.07, "In3": 0.18, "In4": 0.1}, "mean_basin_volumes_Å3": {"La": 22.2, "Rh": 22.6, "In": 21.0}}, "ground_state": {"method": "r²SCAN", "program": "our DFT code", "energy_above_hull_meV_per_atom": 43, "magnetic_order": "none"}, "run_times": {"this_property": ["Our DFT code, r²SCAN single point with Bader charges (28 atoms, 140 k-points): 76 s on 16 vCPUs (Intel Xeon)."]}}